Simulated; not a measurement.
{"formula": "Sc4NiPt2Zn", "space_group": "R-3m", "property": "plasma frequency and Fermi velocity", "method": {"name": "r²SCAN", "program": "The DFT code and BoltzTraP2 26.3.1", "known_error": "In our tests on 28 metals, its plasma frequencies missed the measured ones by 13% in the median and were mostly too high, most of all in the magnets Fe and FeSn, at 1.7 and 2.6 times the measured."}, "notes": ["BoltzTraP2 interpolated the bands from 2891 irreducible k-points. The sums over the Fermi surface are at 300 K, without spin–orbit coupling. The plasma frequency is Drude's, unscreened. All electrons are taken to have one mean free path λ, which isn't calculated. Correlations that make electrons heavier are left out."], "structure": {"cell": {"a": 4.611, "c": 22.598}, "sites": [["Sc", "6c", 0, 0, 0.1216], ["Sc", "6c", 0, 0, 0.372], ["Ni", "3a", 0, 0, 0], ["Pt", "6c", 0, 0, 0.249], ["Zn", "3b", 0, 0, 0.5]], "relaxed_in": "r²SCAN", "starting_structure": "a calculated one from the Alexandria database"}, "values": {"plasma_frequency_eV": 4.87, "rms_fermi_velocity_1e5_m_per_s": 4.87, "resistivity_times_mean_free_path_1e-16_ohm_m2": 10.7, "lowest_plasma_frequency_eV": 4.69, "highest_plasma_frequency_eV": 4.96, "resistivity_times_mean_free_path_along_best_axis_1e-16_ohm_m2": 10.4, "resistivity_times_mean_free_path_along_worst_axis_1e-16_ohm_m2": 11.3}, "ground_state": {"method": "r²SCAN", "program": "dft", "energy_above_hull_meV_per_atom": 11, "magnetic_order": "none"}, "notes_on_the_results": {"notes": ["The plasma frequency is 4.96 eV in the ab plane and 4.69 along c, with a root mean square of 4.87. On their own k-mesh, these sums have 0.66 states per eV and atom at the Fermi level.", "The resistivity times λ is 10.4 × 10⁻¹⁶ Ω m² in the ab plane and 11.3 along c, with a harmonic mean of 10.7."]}, "run_times": {"this_property": ["r²SCAN single point with band energies, 2 runs (8 atoms, 392 k-points): 15 s (bands at 58 k-points) and 21 s (bands at 144 k-points) on 4 vCPUs (AMD EPYC).", "r²SCAN single point with band energies, 11 runs (8 atoms, 392 k-points): from 11 s (bands at 396 k-points) to 17 s (bands at 723 k-points) on 16 vCPUs (AMD EPYC), summing to 2.6 min.", "BoltzTraP2, band interpolation and Boltzmann transport, 5 runs (8 atoms, 5 bands): from 5 s (58 irreducible k-points) to 73 s (2,891 irreducible k-points) on 4 vCPUs (AMD EPYC), summing to 1.7 min.", "Together these used 52 vCPU-minutes."]}}